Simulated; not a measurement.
{"material": "amorphous SiO₂/largely crystalline HfO₂ with an oxide layer of Tb", "family": "dipole layers between amorphous silica and largely crystalline hafnia", "design": {"dopant": "Tb", "codopant": null, "share": 50}, "added_cations_1e14_per_cm2": {"Tb": 7.26}, "method": "Learned potentials made this structure. NEP89 quenched the two films, and PET-MAD relaxed them, and then, with every mass set to 25 u, melted the middle of the stack at 5000 K, held it at 3200 K for 4.5 ps, cooled it to 1400 K in 9 ps and then to 100 K, and relaxed it. r²SCAN in our DFT code at 500 eV (PAW, Γ point, dipole correction) then relaxed it for up to 12 steps, towards 0.12 eV/Å. Atoms tagged 0 stayed where the potentials put them, and those tagged 2 moved as one body. The undoped stacks' and crystalline oxides' values were calculated beforehand in our DFT code, with the same PAW files. A threshold shift is the vacuum step of a blank, which is the same stack with a layer of HfO₂, less this stack's. The learned potential is poor for open 4f shells, so it melted Y in place of Tb, and only the DFT relaxation tells the two apart. There Tb is trivalent, with its 4f electrons held in the core, so their levels are left out of the gap.", "check_against_measurements": "This method missed its check: for six elements, differences between mean shifts were 0.32 V off, where 0.25 was allowed and predicting no change gives 0.44. That supports a large change's direction, and not its size. The other quantities are unchecked. No measured shift was compared for Tb.", "limits": "There is no silicon channel, gate metal or fixed charge, and the layer was put at the interface by hand. The potentials have no explicit long-range electrostatics. PET-MAD's energies favour large dipoles more than r²SCAN's do, so it probably exaggerates differences between layers. The slab's free faces can set its gap. The melt's height is fixed by an assumed volume for each oxide, which the added thickness mostly repeats.", "note": "This is one small glass. Its step scatters from glass to glass by 0.6 to 1.2 V, depending on the layer, so only the mean of many is a prediction. A state's shares are as our DFT code divides it among the atoms, and another division would give other shares.", "caution": "Some of these results are doubtful; see the notes after them.", "zero_of_the_shifts": "The blank only adds HfO₂ to HfO₂, which should shift nothing, yet its vacuum step lies 0.26 ± 0.05 V from that of the stack with no layer, for an unknown cause. So the zero of these shifts is unsure by about that much, and those from the blank were mostly more negative than the measured ones.", "threshold_shift_of_all_cells_V": {"mean": -0.387, "standard_error": 0.08, "cells": 128, "mean_from_the_stack_with_no_layer": -0.123}, "r2SCAN": {"vacuum_step_hafnia_less_silica_eV": -2.416, "slab_gap_eV": 3.521, "highest_filled_state_shares": {"O": 0.95, "Si": 0.03, "Hf": 0.0, "Tb": 0.02}, "lowest_empty_state_shares": {"O": 0.38, "Si": 0.0, "Hf": 0.61, "Tb": 0.0}, "threshold_shift_V": 1.62, "largest_force_left_eV_per_angstrom": 0.104, "dopants": {"Tb": {"effective_coordination_number": 5.29, "oxygen_bond_angstrom": 2.274, "share_of_its_oxygens_on_Si": 0.43, "share_of_its_oxygens_on_Hf": 0.5}}, "Si_O_Si_bridges": 43, "oxygens_on_one_Si": 10, "O_O_bonds": 0}, "structure_from_the_learned_potentials": {"cell_angstrom": [10.5, 10.5, 29.0], "elements": "O Si O O Si O O O Si O O O Si Si O O Si O O Si Si Si O O O O O O O Si Si O O Si O Si Si O Si O O O O O O O Si O O Si O Si O Si O Si O O O Si O O O Si O O Si Si O O O O O O Hf O O Hf O Hf O Hf O O Hf O O O O O O Hf O O Hf Hf O O Hf O Hf O O O O O O Hf Hf Hf O Hf O Hf Hf O Hf O O O O Hf O O O Hf Hf O O Hf O O O Hf O O Hf O O O Hf O O O O O Tb O Tb O Tb O O O Tb O O O O Tb Tb O Tb Tb", "tags": "11101001111001111000000001101101110011010000100011111010011010010000101122212222121121212211212111112211211111222112112211221221122212111222122111111111111111111111", "positions_angstrom": [[4.142, 7.827, 12.662], [8.143, 6.868, 11.794], [5.949, 6.125, 9.149], [5.727, 4.44, 7.311], [6.102, 0.724, 12.14], [9.86, 3.636, 5.911], [4.069, 10.345, 7.65], [7.721, 7.611, 10.432], [0.476, 1.918, 11.885], [6.835, 3.727, 9.6], [6.525, 7.609, 14.526], [3.89, 1.062, 5.307], [5.192, 7.603, 6.095], [6.084, 6.091, 13.895], [0.875, 5.044, 10.153], [3.162, 5.895, 9.222], [1.569, 6.308, 9.367], [2.062, 2.992, 5.66], [9.553, 6.292, 6.069], [6.739, 4.906, 8.469], [4.602, 10.347, 6.104], [10.162, 10.208, 6.537], [0.714, 2.523, 7.847], [4.682, 3.587, 5.223], [3.867, 2.398, 7.566], [8.225, 9.494, 15.115], [2.079, 1.778, 12.232], [0.279, 1.008, 5.74], [8.711, 2.018, 9.075], [8.539, 8.649, 9.417], [3.622, 2.554, 5.946], [1.338, 7.612, 10.306], [5.7, 9.733, 11.588], [8.184, 8.023, 14.482], [6.201, 0.14, 6.272], [4.479, 6.776, 8.939], [4.363, 8.784, 11.425], [0.485, 1.449, 10.317], [4.22, 1.172, 8.592], [3.278, 1.302, 9.867], [7.399, 4.626, 5.335], [4.439, 8.884, 5.397], [8.222, 4.952, 7.782], [5.248, 6.187, 5.301], [5.824, 1.386, 9.0], [1.017, 6.368, 7.777], [5.783, 4.693, 5.718], [9.318, 7.638, 8.405], [9.014, 6.925, 15.279], [0.276, 5.01, 11.67], [3.044, 9.882, 11.521], [3.271, 1.022, 11.461], [10.219, 0.83, 12.814], [8.778, 4.847, 6.236], [8.669, 8.009, 12.892], [7.301, 9.563, 6.775], [8.658, 9.953, 5.996], [9.343, 5.806, 11.625], [4.588, 5.496, 13.873], [10.303, 7.266, 7.161], [10.455, 3.433, 12.023], [10.142, 0.188, 8.091], [4.367, 7.405, 7.466], [7.163, 2.128, 9.654], [7.586, 9.566, 8.377], [0.325, 8.695, 6.507], [10.347, 1.604, 8.859], [0.586, 2.57, 6.232], [7.156, 1.529, 11.189], [6.732, 8.081, 6.372], [9.482, 9.437, 10.436], [4.439, 8.042, 9.997], [8.764, 9.432, 21.762], [5.264, 6.71, 21.962], [1.765, 8.184, 23.347], [6.888, 2.85, 19.855], [3.506, 1.788, 23.771], [0.011, 0.347, 22.241], [5.257, 4.18, 21.765], [0.011, 5.596, 22.248], [3.581, 0.064, 20.068], [5.266, 8.183, 23.352], [3.441, 6.376, 16.031], [3.472, 2.831, 19.563], [7.012, 0.346, 22.248], [5.485, 0.086, 17.991], [7.01, 1.785, 23.776], [6.983, 8.072, 19.927], [0.014, 9.479, 23.715], [1.762, 6.709, 21.96], [6.681, 0.682, 13.652], [8.522, 4.064, 19.601], [1.761, 1.46, 21.955], [2.856, 3.103, 16.076], [8.758, 2.932, 23.352], [1.862, 9.248, 19.646], [3.505, 8.093, 19.577], [6.927, 5.405, 20.106], [7.054, 1.41, 18.312], [8.789, 7.457, 18.217], [1.759, 2.931, 23.349], [7.017, 9.479, 23.725], [2.021, 5.563, 18.368], [8.744, 10.327, 18.143], [3.514, 7.039, 23.771], [1.633, 7.967, 17.546], [3.61, 5.298, 20.19], [5.17, 3.948, 19.566], [10.394, 1.001, 18.271], [3.577, 6.825, 17.947], [0.011, 1.784, 23.772], [3.512, 5.596, 22.246], [8.763, 6.71, 21.96], [5.291, 9.326, 19.599], [1.944, 4.115, 19.696], [8.761, 1.462, 21.959], [0.22, 6.601, 18.179], [0.18, 8.021, 19.773], [3.516, 9.482, 23.723], [0.015, 7.037, 23.776], [8.021, 4.972, 17.863], [8.797, 9.038, 19.679], [5.269, 9.43, 21.766], [5.262, 1.458, 21.962], [1.097, 2.763, 18.283], [8.765, 8.183, 23.349], [7.011, 5.595, 22.25], [10.406, 5.102, 19.864], [0.162, 5.046, 16.767], [3.511, 0.346, 22.245], [7.002, 4.228, 23.726], [1.768, 9.431, 21.762], [1.229, 5.632, 12.798], [5.258, 2.934, 23.351], [9.773, 3.145, 15.04], [0.028, 0.103, 20.107], [6.915, 6.659, 18.474], [8.753, 4.182, 21.768], [7.016, 7.036, 23.777], [1.759, 4.18, 21.766], [0.892, 3.213, 16.277], [0.004, 4.228, 23.722], [3.507, 4.231, 23.723], [7.012, 0.109, 20.078], [4.651, 1.494, 12.144], [6.9, 6.064, 12.493], [5.951, 10.161, 15.599], [1.447, 8.635, 13.993], [8.847, 1.11, 14.617], [0.285, 1.058, 16.213], [3.611, 1.372, 17.816], [7.265, 1.295, 16.285], [5.426, 7.941, 17.873], [5.134, 5.384, 18.012], [4.627, 4.447, 15.949], [3.732, 10.473, 15.925], [1.744, 0.032, 18.096], [8.974, 2.441, 18.496], [5.403, 2.772, 17.77], [0.588, 9.037, 11.755], [1.746, 9.68, 15.844], [6.648, 5.025, 15.042], [2.708, 6.772, 13.82], [8.698, 4.894, 15.732]]}, "structure_after_r2SCAN": {"cell_angstrom": [10.5, 10.5, 29.0], "elements": "O Si O O Si O O O Si O O O Si Si O O Si O O Si Si Si O O O O O O O Si Si O O Si O Si Si O Si O O O O O O O Si O O Si O Si O Si O Si O O O Si O O O Si O O Si Si O O O O O O Hf O O Hf O Hf O Hf O O Hf O O O O O O Hf O O Hf Hf O O Hf O Hf O O O O O O Hf Hf Hf O Hf O Hf Hf O Hf O O O O Hf O O O Hf Hf O O Hf O O O Hf O O Hf O O O Hf O O O O O Tb O Tb O Tb O O O Tb O O O O Tb Tb O Tb Tb", "tags": "11101001111001111000000001101101110011010000100011111010011010010000101122212222121121212211212111112211211111222112112211221221122212111222122111111111111111111111", "positions_angstrom": [[4.273, 7.895, 12.652], [8.208, 6.763, 11.599], [5.945, 6.124, 9.153], [5.727, 4.44, 7.311], [6.108, 0.696, 12.027], [9.86, 3.636, 5.911], [4.069, 10.345, 7.65], [7.699, 7.584, 10.332], [0.516, 1.82, 11.793], [6.841, 3.737, 9.601], [6.644, 7.453, 14.333], [3.89, 1.062, 5.307], [5.192, 7.603, 6.095], [6.131, 5.981, 13.633], [0.938, 4.874, 10.031], [3.201, 5.83, 9.188], [1.604, 6.196, 9.32], [2.062, 2.992, 5.66], [9.553, 6.292, 6.069], [6.739, 4.906, 8.469], [4.602, 10.347, 6.104], [10.162, 10.208, 6.537], [0.714, 2.523, 7.847], [4.682, 3.587, 5.223], [3.867, 2.398, 7.566], [8.346, 9.296, 14.932], [2.107, 1.839, 12.213], [0.279, 1.008, 5.74], [8.737, 2.035, 9.097], [8.524, 8.655, 9.382], [3.622, 2.554, 5.946], [1.375, 7.444, 10.329], [5.688, 9.785, 11.34], [8.316, 7.841, 14.296], [6.201, 0.14, 6.272], [4.479, 6.776, 8.939], [4.375, 8.815, 11.372], [0.585, 1.32, 10.249], [4.22, 1.172, 8.592], [3.311, 1.327, 9.881], [7.399, 4.626, 5.335], [4.439, 8.884, 5.397], [8.222, 4.952, 7.782], [5.248, 6.187, 5.301], [5.835, 1.396, 8.991], [1.017, 6.368, 7.777], [5.783, 4.693, 5.718], [9.318, 7.638, 8.405], [9.182, 6.755, 15.075], [0.257, 4.825, 11.503], [3.054, 9.903, 11.514], [3.295, 1.046, 11.464], [10.356, 0.645, 12.675], [8.778, 4.847, 6.236], [8.778, 7.849, 12.717], [7.301, 9.563, 6.775], [8.658, 9.953, 5.996], [9.374, 5.683, 11.381], [4.652, 5.372, 13.503], [10.303, 7.266, 7.161], [10.326, 3.267, 11.821], [10.142, 0.188, 8.091], [4.367, 7.405, 7.466], [7.172, 2.145, 9.632], [7.586, 9.566, 8.377], [0.325, 8.695, 6.507], [10.347, 1.604, 8.859], [0.586, 2.57, 6.232], [7.176, 1.568, 11.175], [6.732, 8.081, 6.372], [9.44, 9.442, 10.406], [4.359, 8.033, 9.976], [8.806, 9.256, 21.307], [5.306, 6.533, 21.506], [1.807, 8.007, 22.892], [6.938, 2.707, 19.45], [3.548, 1.611, 23.316], [0.053, 0.171, 21.786], [5.299, 4.004, 21.31], [0.053, 5.42, 21.793], [3.618, -0.11, 19.626], [5.308, 8.006, 22.897], [3.411, 6.106, 15.636], [3.511, 2.687, 19.146], [7.054, 0.169, 21.793], [5.528, -0.083, 17.6], [7.052, 1.609, 23.321], [6.988, 7.892, 19.462], [0.056, 9.302, 23.259], [1.804, 6.532, 21.504], [6.706, 0.458, 13.495], [8.568, 3.918, 19.15], [1.803, 1.283, 21.5], [2.904, 2.836, 15.71], [8.8, 2.756, 22.897], [1.887, 9.046, 19.206], [3.556, 7.922, 19.128], [6.972, 5.255, 19.646], [7.093, 1.254, 17.939], [8.812, 7.294, 17.804], [1.801, 2.755, 22.893], [7.059, 9.302, 23.269], [2.035, 5.428, 17.96], [8.795, 10.152, 17.74], [3.556, 6.863, 23.316], [1.677, 7.8, 17.107], [3.658, 5.151, 19.73], [5.213, 3.785, 19.125], [10.431, 0.833, 17.876], [3.614, 6.63, 17.522], [0.053, 1.608, 23.317], [3.554, 5.42, 21.791], [8.805, 6.533, 21.505], [5.316, 9.138, 19.16], [1.973, 3.956, 19.249], [8.803, 1.286, 21.504], [0.24, 6.433, 17.682], [0.219, 7.827, 19.318], [3.558, 9.305, 23.268], [0.057, 6.86, 23.32], [8.077, 4.811, 17.414], [8.828, 8.845, 19.238], [5.311, 9.253, 21.311], [5.304, 1.282, 21.507], [1.144, 2.574, 17.886], [8.807, 8.006, 22.894], [7.053, 5.418, 21.794], [10.438, 4.938, 19.428], [0.216, 4.8, 16.378], [3.553, 0.169, 21.79], [7.044, 4.051, 23.271], [1.81, 9.254, 21.306], [1.185, 5.313, 12.71], [5.3, 2.757, 22.896], [9.835, 2.925, 14.634], [0.076, -0.09, 19.686], [6.946, 6.493, 17.997], [8.795, 4.005, 21.313], [7.058, 6.859, 23.322], [1.801, 4.004, 21.31], [0.944, 2.99, 15.858], [0.046, 4.051, 23.267], [3.549, 4.054, 23.268], [7.056, -0.075, 19.658], [4.673, 1.49, 12.173], [6.978, 5.938, 12.268], [5.98, 9.824, 15.356], [1.421, 8.401, 13.682], [8.834, 0.907, 14.34], [0.311, 0.877, 15.845], [3.637, 1.192, 17.42], [7.288, 1.12, 15.964], [5.463, 7.795, 17.363], [5.168, 5.215, 17.565], [4.652, 4.206, 15.525], [3.77, 10.252, 15.565], [1.768, -0.15, 17.695], [9.024, 2.277, 18.099], [5.444, 2.604, 17.377], [0.64, 9.024, 11.615], [1.76, 9.535, 15.462], [6.67, 4.894, 14.762], [2.724, 6.592, 13.492], [8.765, 4.674, 15.287]]}, "notes_on_the_results": {"known_limit": "Where our DFT code holds a lanthanide's 4f shell in the core, it uses pslibrary's PAW files with an added f projector. That projector was set by agreement with VASP, so a repeat in VASP isn't wholly independent. "}, "run_times": ["melt and quench of 2 cells with the learned potential PET-MAD, 64 runs (164 atoms): 2,140 to 5,360 s each on 4 vCPUs (AMD EPYC, Intel Xeon).", "r²SCAN relaxation in our DFT code, 128 runs (164 atoms): 125 to 1,209 s each on 16 vCPUs (AMD EPYC, Intel Xeon).", "HSE06 single point in our DFT code, 4 runs (164 atoms): 485 to 1,834 s each on 16 vCPUs (AMD EPYC, Intel Xeon)."]}